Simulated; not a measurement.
{"formula": "Ca2PaP3", "space_group": "C2/m", "property": "spin–orbit splittings at the band edges", "method": {"name": "r²SCAN with spin–orbit coupling", "program": "dft", "known_error": "In our tests on 11 semiconductors with no atom heavier than tellurium, r²SCAN's split-off energies were typically 5% under the measured ones (in Carrier and Wei, arXiv:cond-mat/0403409), while its gaps are usually too narrow, and its spin splittings have had only one test against measurement (Sakano et al., arXiv:1205.3005)."}, "notes": ["The bands, and so the gap, were made self-consistent with spin–orbit coupling, with no atom moved.", "The crystal has an inversion, which with time reversal keeps every level twofold, so no band's spins are split.", "Coordinates of k are in the reciprocal axes of the conventional cell.", "The remaining notes are on the crystal's structure and ground state.", "Few compounds of Pa have been made, so a missing competing phase is likelier than usual.", "The gap in r²SCAN is typically 20 to 30% too narrow, by our tests."], "values": {"r²SCAN_gap_without_the_coupling_eV": 1.22, "r²SCAN_gap_with_the_coupling_eV": 1.18, "valence_top_at": "Γ", "conduction_bottom_at": "zone-boundary point k = (0, 1, 0)", "valence_spin_splitting_meV": 0, "valence_spin_splitting_coefficient_α_eV_Å": 0, "conduction_spin_splitting_meV": 0, "conduction_spin_splitting_coefficient_α_eV_Å": 0}, "structure": {"cell": {"a": 7.106, "b": 12.304, "c": 7.058, "beta": 109.64}, "sites": [["Ca", "2a", 0, 0, 0], ["Ca", "2d", 0, 0.5, 0.5], ["Ca", "4g", 0, 0.3373, 0], ["Pa", "4h", 0, 0.1675, 0.5], ["P", "4i", 0.2265, 0, 0.7319], ["P", "8j", 0.2473, 0.1757, 0.27]], "relaxed_in": "r²SCAN", "starting_structure": "a calculated one from the Alexandria database"}, "ground_state": {"method": "r²SCAN", "program": "dft", "energy_above_hull_meV_per_atom": 0, "magnetic_order": "none"}, "notes_on_the_results": {"notes": ["Without the coupling, neither edge is a threefold level that lies clear of the other bands, so no split-off energy is given."]}, "run_times": {"this_property": ["r²SCAN+SOC single point with band energies (12 atoms, 36 k-points, with a search for the band edges over many further k-points): 19 s on 16 vCPUs (Intel Xeon)."]}}